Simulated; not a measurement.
{"material": "amorphous SiO₂/largely crystalline HfO₂ with an oxide layer of 50% Bi and 50% Sn, at 3.6×10¹⁴ cations/cm²", "family": "thinner and thicker dipole layers between amorphous silica and largely crystalline hafnia", "design": {"dopant": "Bi", "codopant": "Sn", "share": 50, "cations": 4}, "added_cations_1e14_per_cm2": {"Bi": 1.81, "Sn": 1.81}, "method": "Learned potentials made this structure. NEP89 quenched the two films, and PET-MAD relaxed them, and then, with every mass set to 25 u, melted the middle of the stack at 5000 K, held it at 3200 K for 4.5 ps, cooled it to 1400 K in 9 ps and then to 100 K, and relaxed it. r²SCAN at 500 eV (PAW, Γ point, dipole correction) then relaxed it for up to 12 steps, towards 0.12 eV/Å. Atoms tagged 0 stayed where the potentials put them, and those tagged 2 moved as one body. The undoped stacks' and crystalline oxides' values were calculated beforehand in the DFT code, with the same PAW files. A threshold shift is the vacuum step of a blank, which is the same stack with a layer of HfO₂, less this stack's. The blank's layer has as many cations as this one. What HSE06 adds to the blank is taken from a blank with eight. No cell was tested for whether bonds still join the silica to the hafnia.", "check_against_measurements": "At this dose the method failed its check. With La, Al and Y, mean shifts from the blank were 0.165 V off, where predicting no shift gives 0.166, though the three came out in the measured order. From the stack with no layer, which wasn't the check's zero, they were 0.05 V off. The measured values were interpolated or scaled from other doses, and the other elements and quantities are unchecked at this one. No measured shift was compared for Bi. No measured shift was compared for Sn.", "limits": "There is no silicon channel, gate metal or fixed charge, and the layer was put at the interface by hand. The potentials have no explicit long-range electrostatics. PET-MAD's energies favour large dipoles more than r²SCAN's do, so it probably exaggerates differences between layers. The slab's free faces can set its gap. The melt's height is fixed by an assumed volume for each oxide, which the added thickness mostly repeats.", "note": "This is one small glass. Its step scatters from glass to glass by 0.6 to 1.2 V, depending on the layer, so only the mean of many is a prediction. A state's shares are as the DFT code divides it among the atoms, and another division would give other shares.", "zero_of_the_shifts": "The blank only adds HfO₂ to HfO₂, which should shift nothing, yet its vacuum step lies 0.21 ± 0.05 V from that of the stack with no layer, for an unknown cause. So the zero of these shifts is unsure by about that much, and those from the blank were mostly more negative than the measured ones. This layer's mean shift is negative from the blank and positive from the stack with no layer, so the calculation doesn't show which way it moves a threshold.", "threshold_shift_of_all_cells_V": {"mean": -0.192, "standard_error": 0.061, "cells": 123, "mean_from_the_stack_with_no_layer": 0.01}, "r2SCAN": {"vacuum_step_hafnia_less_silica_eV": -1.016, "slab_gap_eV": 2.84, "highest_filled_state_shares": {"O": 0.95, "Si": 0.0, "Hf": 0.05, "Bi": 0.0, "Sn": 0.0}, "lowest_empty_state_shares": {"O": 0.45, "Si": 0.02, "Hf": 0.04, "Bi": 0.32, "Sn": 0.17}, "threshold_shift_V": -0.599, "largest_force_left_eV_per_angstrom": 0.096, "dopants": {"Bi": {"effective_coordination_number": 2.93, "oxygen_bond_angstrom": 2.123, "share_of_its_oxygens_on_Si": 0.67, "share_of_its_oxygens_on_Hf": 0.33}, "Sn": {"effective_coordination_number": 4.46, "oxygen_bond_angstrom": 1.991, "share_of_its_oxygens_on_Si": 0.44, "share_of_its_oxygens_on_Hf": 0.56}}, "Si_O_Si_bridges": 40, "oxygens_on_one_Si": 16, "O_O_bonds": 0}, "structure_from_the_learned_potentials": {"cell_angstrom": [10.5, 10.5, 28.0], "elements": "O O Si O O O O Si O O O Si O O O Si O Si Si O O O O O O O Si O Si Si O O O Si O O Si O Si O Si O O O O Si O O Si O Si O O O O Si O O Si O O Si Si O O Si Si O Si Si O O O O Hf O O O O O O O O O Hf Hf O Hf Hf O O Hf O Hf O O O Hf O Hf Hf O O O O O O Hf Hf O O O Hf Hf O O Hf O Hf O O Hf O O O Hf O O O O Hf Hf O Hf O O O Hf O O O O Hf Hf O O O Bi O Sn Sn O O O Bi", "tags": "10001001100001100100101100100110101011111001100111110011100001001111001122121112221222121112211211212121222122111212121122221221111222112111212111111111111", "positions_angstrom": [[6.425, 8.953, 9.961], [10.329, 9.98, 5.474], [3.38, 1.358, 6.177], [6.757, 5.049, 8.371], [0.837, 9.752, 9.961], [6.169, 8.656, 5.673], [4.841, 9.188, 7.856], [3.374, 8.326, 11.47], [7.92, 5.149, 12.547], [3.032, 5.545, 5.248], [8.821, 7.913, 5.55], [7.364, 7.682, 6.217], [7.902, 3.769, 6.402], [9.33, 7.712, 13.184], [3.858, 9.217, 10.206], [0.332, 0.782, 6.292], [10.494, 8.426, 7.582], [4.384, 1.996, 9.088], [10.331, 9.633, 8.671], [9.469, 2.91, 8.398], [7.9, 2.533, 12.84], [4.723, 3.605, 8.998], [5.06, 5.394, 10.732], [5.488, 0.805, 9.279], [10.488, 4.592, 6.694], [1.016, 7.548, 5.283], [10.338, 3.512, 9.639], [3.54, 8.05, 5.911], [9.413, 3.357, 6.837], [3.678, 5.366, 11.664], [3.554, 1.806, 10.443], [0.295, 0.471, 7.896], [1.07, 2.531, 9.974], [10.304, 8.426, 5.952], [2.927, 6.757, 11.194], [1.853, 0.997, 5.856], [1.09, 10.229, 11.491], [8.262, 10.011, 13.971], [4.481, 0.816, 15.597], [10.038, 1.596, 14.958], [2.246, 2.471, 11.068], [9.912, 2.078, 5.97], [6.963, 6.157, 5.913], [6.919, 3.602, 10.592], [0.666, 4.835, 9.14], [3.625, 4.202, 6.015], [1.872, 6.428, 7.414], [2.088, 9.099, 12.104], [7.784, 8.345, 9.305], [2.865, 7.853, 15.112], [5.921, 4.464, 9.67], [10.156, 10.133, 12.228], [3.558, 1.579, 7.784], [3.666, 2.724, 5.325], [3.106, 0.704, 14.725], [5.14, 9.706, 9.34], [6.206, 7.746, 14.889], [4.324, 0.111, 5.71], [2.386, 6.914, 5.93], [5.187, 4.408, 6.382], [7.48, 7.823, 7.816], [9.582, 9.284, 13.473], [4.714, 9.126, 6.254], [2.556, 3.998, 7.238], [8.286, 7.197, 10.313], [8.048, 3.741, 11.775], [8.129, 5.205, 15.826], [1.667, 1.213, 11.979], [6.7, 4.818, 6.759], [1.29, 4.928, 7.65], [9.474, 3.712, 10.972], [8.82, 9.595, 9.212], [6.394, 5.673, 22.687], [1.144, 8.427, 20.926], [2.838, 3.358, 17.502], [1.135, 5.7, 20.735], [4.684, 7.493, 17.116], [9.97, 4.553, 19.183], [4.489, 4.586, 17.153], [4.648, 8.429, 20.915], [4.646, 0.454, 20.73], [6.394, 0.423, 22.682], [4.588, 8.304, 12.534], [2.891, 5.675, 22.681], [9.896, 9.547, 21.224], [8.142, 1.71, 22.32], [2.841, 4.519, 19.119], [8.142, 6.959, 22.317], [1.016, 0.656, 18.587], [6.429, 1.759, 18.424], [9.487, 4.653, 15.162], [4.644, 1.712, 22.313], [4.642, 3.178, 20.924], [4.707, 0.607, 18.64], [6.299, 4.492, 18.999], [9.893, 8.112, 22.752], [7.809, 9.751, 16.959], [8.122, 0.397, 18.528], [6.391, 8.114, 22.739], [4.708, 5.998, 18.615], [4.643, 6.964, 22.308], [8.315, 4.38, 17.322], [6.391, 2.864, 22.748], [4.494, 2.138, 16.63], [1.139, 3.175, 20.924], [9.891, 5.67, 22.687], [8.15, 8.424, 20.926], [7.767, 1.37, 14.425], [9.889, 4.294, 21.217], [9.89, 2.862, 22.744], [6.612, 7.0, 18.555], [9.89, 7.068, 18.772], [8.375, 5.909, 18.726], [2.89, 4.295, 21.217], [9.764, 1.745, 18.125], [2.897, 8.114, 22.738], [2.899, 8.44, 17.379], [9.897, 0.422, 22.696], [9.968, 3.05, 16.53], [2.859, 7.004, 18.799], [2.891, 2.863, 22.744], [2.896, 9.546, 21.213], [8.149, 0.448, 20.739], [4.645, 5.699, 20.731], [1.206, 7.253, 16.945], [1.142, 1.71, 22.316], [2.898, 0.422, 22.681], [5.815, 0.917, 14.711], [4.491, 10.107, 16.755], [7.882, 2.265, 16.198], [6.31, 3.442, 17.202], [6.394, 4.295, 21.218], [8.14, 3.171, 20.924], [1.14, 6.961, 22.316], [9.912, 9.955, 19.122], [8.201, 6.735, 16.422], [8.141, 5.698, 20.735], [1.012, 5.902, 18.625], [1.112, 4.461, 17.071], [2.998, 9.72, 19.027], [1.139, 0.452, 20.735], [1.453, 9.977, 16.983], [6.4, 9.547, 21.213], [6.685, 8.131, 16.833], [2.904, 1.778, 18.767], [4.054, 5.536, 13.253], [1.376, 2.037, 16.693], [0.855, 7.034, 14.954], [6.29, 9.806, 19.095], [1.206, 0.518, 15.286], [4.491, 7.241, 14.198], [0.33, 9.232, 14.59], [2.74, 3.987, 11.564], [6.658, 4.674, 15.498], [7.472, 7.131, 12.261]]}, "structure_after_r2SCAN": {"cell_angstrom": [10.5, 10.5, 28.0], "elements": "O O Si O O O O Si O O O Si O O O Si O Si Si O O O O O O O Si O Si Si O O O Si O O Si O Si O Si O O O O Si O O Si O Si O O O O Si O O Si O O Si Si O O Si Si O Si Si O O O O Hf O O O O O O O O O Hf Hf O Hf Hf O O Hf O Hf O O O Hf O Hf Hf O O O O O O Hf Hf O O O Hf Hf O O Hf O Hf O O Hf O O O Hf O O O O Hf Hf O Hf O O O Hf O O O O Hf Hf O O O Bi O Sn Sn O O O Bi", "tags": "10001001100001100100101100100110101011111001100111110011100001001111001122121112221222121112211211212121222122111212121122221221111222112111212111111111111", "positions_angstrom": [[6.433, 8.946, 9.961], [10.329, 9.98, 5.474], [3.38, 1.358, 6.177], [6.757, 5.049, 8.371], [0.863, 9.729, 9.936], [6.169, 8.656, 5.673], [4.841, 9.188, 7.856], [3.39, 8.297, 11.474], [7.887, 5.079, 12.525], [3.032, 5.545, 5.248], [8.821, 7.913, 5.55], [7.364, 7.682, 6.217], [7.902, 3.769, 6.402], [9.355, 7.608, 13.049], [3.881, 9.204, 10.224], [0.332, 0.782, 6.292], [10.494, 8.426, 7.582], [4.395, 1.99, 9.084], [10.331, 9.633, 8.671], [9.469, 2.91, 8.398], [7.889, 2.436, 12.766], [4.723, 3.605, 8.998], [5.08, 5.372, 10.738], [5.499, 0.799, 9.272], [10.488, 4.592, 6.694], [1.016, 7.548, 5.283], [10.347, 3.5, 9.637], [3.54, 8.05, 5.911], [9.413, 3.357, 6.837], [3.684, 5.334, 11.652], [3.561, 1.787, 10.432], [0.295, 0.471, 7.896], [1.08, 2.514, 9.951], [10.304, 8.426, 5.952], [2.943, 6.729, 11.18], [1.853, 0.997, 5.856], [1.109, 10.197, 11.467], [8.215, 9.86, 13.841], [4.45, 0.663, 15.461], [10.001, 1.439, 14.871], [2.25, 2.445, 11.049], [9.912, 2.078, 5.97], [6.963, 6.157, 5.913], [6.93, 3.558, 10.55], [0.671, 4.827, 9.141], [3.625, 4.202, 6.015], [1.872, 6.428, 7.414], [2.093, 9.063, 12.089], [7.787, 8.331, 9.306], [2.814, 7.759, 15.012], [5.93, 4.449, 9.664], [10.172, 10.09, 12.193], [3.558, 1.579, 7.784], [3.666, 2.724, 5.325], [3.062, 0.57, 14.613], [5.148, 9.699, 9.342], [6.242, 7.643, 14.815], [4.324, 0.111, 5.71], [2.386, 6.914, 5.93], [5.187, 4.408, 6.382], [7.48, 7.823, 7.816], [9.571, 9.177, 13.379], [4.714, 9.126, 6.254], [2.556, 3.998, 7.238], [8.271, 7.154, 10.283], [8.044, 3.679, 11.748], [8.106, 5.062, 15.717], [1.67, 1.186, 11.955], [6.7, 4.818, 6.759], [1.29, 4.928, 7.65], [9.486, 3.682, 10.972], [8.829, 9.578, 9.227], [6.377, 5.48, 22.553], [1.127, 8.234, 20.793], [2.825, 3.185, 17.369], [1.118, 5.506, 20.601], [4.666, 7.316, 16.957], [9.953, 4.363, 19.03], [4.46, 4.428, 17.019], [4.631, 8.236, 20.781], [4.629, 0.261, 20.596], [6.377, 0.23, 22.549], [4.582, 8.249, 12.558], [2.874, 5.481, 22.547], [9.88, 9.354, 21.09], [8.125, 1.517, 22.186], [2.821, 4.333, 18.988], [8.126, 6.766, 22.183], [0.983, 0.481, 18.473], [6.394, 1.587, 18.297], [9.471, 4.51, 15.056], [4.627, 1.518, 22.18], [4.626, 2.984, 20.79], [4.685, 0.43, 18.513], [6.271, 4.309, 18.869], [9.877, 7.918, 22.618], [7.834, 9.612, 16.82], [8.106, 0.25, 18.394], [6.375, 7.921, 22.605], [4.695, 5.824, 18.484], [4.626, 6.771, 22.174], [8.282, 4.218, 17.197], [6.374, 2.671, 22.614], [4.474, 1.982, 16.488], [1.123, 2.982, 20.79], [9.874, 5.477, 22.553], [8.133, 8.231, 20.793], [7.733, 1.221, 14.308], [9.872, 4.1, 21.083], [9.873, 2.669, 22.611], [6.59, 6.823, 18.448], [9.886, 6.887, 18.682], [8.366, 5.741, 18.606], [2.873, 4.102, 21.083], [9.739, 1.584, 18.008], [2.88, 7.92, 22.604], [2.872, 8.266, 17.262], [9.88, 0.228, 22.562], [9.951, 2.906, 16.422], [2.855, 6.826, 18.671], [2.874, 2.67, 22.61], [2.88, 9.353, 21.079], [8.132, 0.255, 20.605], [4.628, 5.506, 20.598], [1.18, 7.077, 16.83], [1.125, 1.517, 22.182], [2.881, 0.229, 22.547], [5.779, 0.77, 14.57], [4.464, 9.952, 16.616], [7.836, 2.107, 16.077], [6.279, 3.279, 17.067], [6.377, 4.102, 21.084], [8.123, 2.977, 20.79], [1.124, 6.768, 22.182], [9.891, 9.787, 18.986], [8.19, 6.588, 16.328], [8.124, 5.505, 20.601], [1.003, 5.72, 18.5], [1.108, 4.294, 16.934], [2.988, 9.538, 18.903], [1.122, 0.259, 20.601], [1.433, 9.811, 16.869], [6.383, 9.353, 21.079], [6.688, 8.0, 16.768], [2.891, 1.6, 18.63], [4.041, 5.476, 13.243], [1.342, 1.876, 16.568], [0.813, 6.899, 14.834], [6.273, 9.609, 18.93], [1.177, 0.365, 15.185], [4.495, 7.159, 14.204], [0.289, 9.096, 14.519], [2.738, 3.962, 11.546], [6.629, 4.548, 15.381], [7.452, 7.064, 12.226]]}, "run_times": ["melt and quench of 2 cells with the learned potential PET-MAD, 64 runs (155 atoms): 1,879 to 5,284 s each on 4 vCPUs (AMD EPYC, Intel Xeon).", "r²SCAN relaxation, 128 runs (155 atoms): 81 to 1,087 s each on 16 vCPUs (AMD EPYC, Intel Xeon).", "HSE06 single point, 4 runs (155 atoms): 502 to 830 s each on 16 vCPUs (AMD EPYC, Intel Xeon)."]}